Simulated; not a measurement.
{"formula": "Ag2GeF7", "space_group": "C2/c", "property": "altermagnetism and spin splitting", "method": {"name": "r²SCAN", "program": "dft", "known_error": "Its classing of a given order agreed with a second analysis for all 137 antiferromagnets in our tests, so it is as sure as the calculated order and structure."}, "notes": ["These values belong to the calculated collinear order, which may well not be the real one, and another order would have others.", "The remaining notes are on the crystal's structure and ground state.", "r²SCAN can choose the wrong magnetic order, or give one to a crystal that really has none."], "caution": "The crystal's structure or ground state is in some doubt; see the notes after the results.", "structure": {"cell": {"a": 9.23, "b": 8.053, "c": 9.446, "beta": 113.19}, "sites": [["Ag", "8f", 0.116, 0.1781, 0.1255], ["Ge", "4e", 0, 0.8117, 0.25], ["F", "4e", 0, 0.2857, 0.25], ["F", "8f", 0.0865, 0.026, 0.8951], ["F", "8f", 0.0986, 0.3388, 0.895], ["F", "8f", 0.1682, 0.179, 0.6989]], "relaxed_in": "r²SCAN", "starting_structure": "a calculated one from the Alexandria database"}, "values": {"is_altermagnet": false, "largest_spin_moment_within_a_sphere_μB": 0.29, "best_other_order_less_best_altermagnet_meV_per_magnetic_atom": -91}, "ground_state": {"method": "r²SCAN", "program": "dft", "energy_above_hull_meV_per_atom": 63, "magnetic_order": "antiferromagnetic", "kind_of_order_is_decided_in_this_method": false}, "notes_on_the_results": {"notes": ["In the calculated order, spins are parallel out to 3.75 Å, and opposed in all of the Ag–Ag pairs at 3.80 Å and in all at 4.21 Å. The real crystal's pattern can be another.", "It isn't an altermagnet, since an inversion takes one spin's atoms to the other's, which makes the two spins' bands the same at every k-point. Of the orders that were searched, the best altermagnet lies 91 meV per Ag higher. That compares the best order of each sort on the structure and k-points of the search's rougher runs, and so leaves out what each gains by relaxing.", "The remaining notes are on the crystal's structure and ground state.", "The crystal's relaxation moved far from the starting structure.", "The magnetic order is undecided, since the lowest states are too close to rank with confidence.", "The gap depends on the order: in r²SCAN and on the same k-points, another state, with a net moment of 1.0 μB per formula unit, has a gap that is 0.12 eV narrower.", "Where a spin is spread over several atoms, as here, the gap in r²SCAN was typically about half of HSE06's in our tests."]}}